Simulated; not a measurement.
{"material": "amorphous Si₆₀B₂₁Al₁₉ oxide", "nominal_atomic_percent": {"Al": 6.79, "B": 7.5, "O": 64.29, "Si": 21.43}, "how_its_cells_were_made": "The learned potential PET-MAD-S 1.6 cooled 6 melts of about 98 atoms (starting temperature 4200 to 4500 K) at 120 K/ps, with its pressure corrected to DFT's, to 45% of their starting temperature, and then to 300 K in a few ps. VASP, in r²SCAN+rVV10 without spin, then relaxed each glass's atoms and volume at 0 K. Springs kept the hot anions from pairing. So fast a quench leaves more disorder than a real glass has, and the composition may really crystallise or unmix.", "cell": "Number 2 of 6. One cell's values scatter about the glass's.", "atoms_in_the_cell": {"Al": 6, "B": 8, "O": 63, "Si": 21}, "structure": {"method": "A learned potential's quench, last relaxed in r²SCAN+rVV10 by our DFT code.", "cubic_cell_side_angstrom": 11.212, "positions_angstrom": {"Al": [[6.96, 6.91, 6.79], [5.07, 3.53, 5.05], [4.4, 6.24, 0.63], [2.34, 10.86, 2.68], [4.97, 6.1, 4.35], [5.7, 9.45, 1.62]], "B": [[1.75, 7.98, 9.15], [4.88, 1.17, 2.22], [9.25, 7.41, 10.76], [7.02, 10.99, 3.02], [2.47, 4.86, 5.23], [3.41, 2.01, 6.3], [5.05, 3.88, 2.29], [3.9, 8.48, 3.23]], "O": [[6.01, 0.23, 2.21], [1.86, 4.6, 6.41], [0.8, 10.89, 1.86], [2.43, 1.13, 6.56], [7.55, 0.41, 4.05], [10.78, 5.25, 8.36], [7.59, 8.47, 7.26], [8.91, 8.06, 4.51], [6.81, 2.18, 8.16], [2.76, 9.01, 2.5], [4.59, 4.66, 1.33], [1.84, 4.12, 8.96], [9.89, 7.91, 9.68], [7.42, 9.68, 2.6], [6.52, 3.58, 5.94], [10.4, 10.16, 10.98], [8.76, 3.81, 7.37], [5.21, 2.49, 2.27], [10.96, 5.06, 2.37], [9.99, 10.16, 8.3], [6.4, 5.9, 8.06], [4.95, 9.29, 3.18], [2.8, 9.78, 6.69], [7.96, 7.8, 11.02], [5.31, 10.02, 0.06], [5.71, 7.53, 1.25], [5.11, 8.89, 7.38], [9.36, 4.03, 0.58], [6.67, 10.81, 6.39], [5.43, 1.25, 10.18], [3.66, 0.64, 2.13], [9.92, 9.23, 2.26], [1.75, 4.98, 4.09], [9.19, 10.45, 5.75], [8.52, 5.23, 9.54], [10.66, 6.12, 4.85], [0.46, 4.82, 10.97], [0.98, 7.23, 3.04], [8.35, 1.67, 6.13], [0.81, 8.5, 0.82], [3.02, 8.13, 8.71], [8.86, 6.32, 6.79], [6.26, 6.66, 5.27], [1.34, 6.74, 9.48], [2.83, 6.83, 1.02], [5.23, 3.88, 9.42], [4.12, 2.1, 5.14], [0.95, 9.09, 9.21], [3.68, 2.94, 7.3], [7.15, 5.39, 0.57], [3.99, 10.59, 9.02], [7.34, 3.0, 10.59], [9.88, 6.59, 0.46], [2.17, 10.87, 4.37], [8.03, 7.2, 2.34], [6.6, 10.36, 8.99], [3.84, 7.22, 3.67], [3.83, 5.47, 7.94], [3.86, 4.93, 5.22], [10.61, 8.32, 6.46], [4.86, 6.34, 10.21], [0.43, 10.76, 6.35], [5.46, 4.47, 3.51]], "Si": [[5.34, 10.85, 9.91], [10.61, 9.36, 9.56], [9.77, 7.22, 5.64], [7.94, 0.21, 5.62], [8.08, 4.38, 10.88], [1.85, 7.78, 1.8], [0.46, 5.82, 3.61], [7.21, 6.94, 0.97], [6.55, 9.64, 7.53], [6.15, 2.57, 9.57], [2.83, 4.25, 7.7], [3.69, 9.39, 7.96], [10.36, 9.92, 6.73], [10.51, 5.13, 0.82], [0.79, 5.24, 9.45], [8.66, 8.54, 2.98], [7.56, 2.85, 6.89], [11.08, 9.78, 1.21], [1.97, 10.93, 5.93], [9.21, 5.17, 8.05], [5.13, 5.44, 8.92]]}}, "density": {"method": "The volume that VASP's r²SCAN+rVV10 gave after the learned potential's quench.", "known_error": "It was 4% from the measured density (root mean square) in 45 oxide glasses and dense films.", "g_per_cm3": 2.17}, "thermal_conductivity": {"method": "Calculated by the harmonic theory of Allen and Feldman, in r²SCAN+rVV10 without spin, by our plane-wave PAW DFT code. That relaxed the cell's atoms again at its volume, to 0.003 eV/Å, and found its force constants by perturbation theory, at 500 eV and Γ. They were interpolated to 4×4×4 wavevectors, with the long-ranged forces of the Born charges. A mode's diffusivity sums its couplings to the others by the heat flux, and we gave that sum's delta function a Gaussian's standard deviation of 1.6 meV, which is four spacings of the lower half of the modes. The modes have Bose–Einstein statistics, and the structure is frozen at every temperature. Anharmonicity, the long free paths of sound waves, any electrons' heat and a film's interfaces are left out.", "known_error": "It usually reads low, and it failed its check on films. For about 55 bulk oxide glasses at room temperature, it gave a median 0.8 of the measured value, and 0.65 to 1.1 for eight in ten. About a quarter of those were measured as diffusivities, which we multiplied by our own heat capacities. For 19 oxide and nitride films the median was 0.8 too, but that range was 0.5 to 1.6, and it predicted the changes between one laboratory's films no better than assuming none. In–Zn and In–Ga–Zn oxides read 0.45 to 0.75, and no oxide of Hf or Zr could be checked. Other temperatures are nearly unchecked, and the cold values can be much lower still, as Si₃N₄'s was at 100 K.", "at_300_k_w_per_m_k": 0.824, "along_x_y_and_z_at_300_k_w_per_m_k": [0.865, 0.733, 0.873], "by_temperature_w_per_m_k": {"100 K": 0.394, "150 K": 0.558, "200 K": 0.675, "250 K": 0.76, "300 K": 0.824, "400 K": 0.912, "500 K": 0.968, "600 K": 1.01}}, "dielectric_response": {"method": "Perturbation theory in r²SCAN+rVV10 by our DFT code, on a shifted 2×2×2 mesh, with the ions' part from the harmonic modes at Γ. One soft mode can dominate that part in a cell.", "known_error": "These weren't themselves checked against measurements. In 356 oxide cells both constants were a median 2% above those of a method in VASP, whose static constant erred by about 25% against measured oxides. That one was 1.6 to 1.8 times too high for five of nine films with much La or Zr, and only 0.4 to 0.6 of the four highest measured constants, those of Nb₂O₅, SrTa₂O₆, LaLuO₃ and a bismuth borate.", "electronic_dielectric_constant": 2.17, "static_dielectric_constant": 4.12, "mean_born_charges_e": {"Al": 2.7, "B": 2.2, "O": -1.61, "Si": 3.21}}, "run_times": ["r²SCAN+rVV10 relaxation, perturbation theory with a field and Allen–Feldman sums in our DFT code (98 atoms): 423 s on 16 vCPUs (AMD EPYC)."]}